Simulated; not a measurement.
{"formula": "Y3Ag2Al7", "space_group": "R-3m", "property": "electron–phonon coupling and superconductivity", "method": {"name": "Harmonic phonons and their coupling to the electrons by linear response in r²SCAN, without spin–orbit coupling, and then the isotropic Eliashberg equations, with an assumed μ* of 0.13, the conventional value (arXiv:cond-mat/9604124), which we take at the phonons' root mean square energy", "program": "dft", "known_error": "In our tests on 39 superconductors it gave 0.3 to 5.5 times the measured transition temperature, and typically 1.3 times, on 20 its λ was typically 1.5 times the value inferred from experiment, and a few metals that hardly superconduct, or don't, got transitions of up to 12 K."}, "notes": ["The mesh of phonons stands for a supercell 11 Å wide. The electrons' smearing of 0.4 eV, with which the phonons were calculated, can hide a weak charge-density wave. For the sums over the Fermi surface, the phonons and their coupling were interpolated onto a much denser mesh.", "A transition temperature of zero means that none was found down to 0.1 K."], "caution": "Some of these results are doubtful; see the notes after them.", "values": {"electron_phonon_coupling_lambda": 0.24, "lambda_by_the_element_that_moves": {"Y": 0.08, "Ag": 0.04, "Al": 0.12}, "three_lowest_branches_share_of_lambda_percent": 13, "most_strongly_coupled_share_of_the_zone_that_gives_half_of_lambda_percent": 46, "superconducting_temperature_K": 0.0, "superconducting_temperature_at_other_mu_star_K": {"0.10": 0, "0.16": 0}, "superconducting_temperature_anisotropic_K": 0.0, "sommerfeld_coefficient_with_phonon_enhancement_mJ_per_K2_per_mol_of_formula_units": 12, "states_of_both_spins_at_fermi_level_per_eV_per_atom": 0.35, "plasma_energy_eV": 3.6, "root_mean_square_fermi_speed_1e6_m_per_s": 0.53, "coupling_weighted_logarithmic_mean_phonon_energy_meV": 20, "coupling_weighted_root_mean_square_phonon_energy_meV": 24, "lambda_times_mean_square_phonon_energy_meV2": 140, "phonon_energy_below_which_half_of_lambda_lies_meV": 20, "highest_phonon_energy_meV": 50}, "structure": {"cell": {"a": 5.536, "c": 26.249}, "sites": [["Y", "3a", 0, 0, 0], ["Y", "6c", 0, 0, 0.1423], ["Ag", "6c", 0, 0, 0.3356], ["Al", "3b", 0, 0, 0.5], ["Al", "18h", 0.1631, 0.8369, 0.2501]], "relaxed_in": "r²SCAN", "starting_structure": "a calculated one from the Materials Cloud three-dimensional crystals database, as copied in the data set Massive Atomic Diversity"}, "ground_state": {"method": "r²SCAN", "program": "dft", "energy_above_hull_meV_per_atom": 0, "magnetic_order": "none"}, "notes_on_the_results": {"notes": ["With an eighth of the points on the mesh for the Fermi surface, λ comes out 2% lower. The full mesh's density of states is within 3% of the converged one. The phonons' own mesh wasn't refined."]}, "run_times": {"this_property": ["r²SCAN single point, 2 runs (12 atoms): 5 s (49 k-points) and 11 s (392 k-points) on 4 vCPUs (AMD EPYC).", "r²SCAN relaxation (12 atoms, 196 k-points, 2 steps): 8 s on 16 vCPUs (AMD EPYC).", "r²SCAN DFPT electron–phonon coupling with its ground state, Boltzmann resistivity and Eliashberg equations (12 atoms, 6×6×6 k-mesh, 2×2×2 q-mesh, 16×16×16 fine k- and q-mesh): 18 min on 60 vCPUs (Intel Xeon).", "Together these used 18 vCPU-hours."]}}